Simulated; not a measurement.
{"formula": "AlN", "space_group": "R3m", "property": "piezoelectric response", "method": {"name": "r²SCAN, from the Berry phases and stresses of strained cells, the Born charges and the vibrations at Γ, at 0 K", "program": "dft", "known_error": "In our tests of r²SCAN on three crystals like wurtzite, d₃₃ was 2 to 20% from the measured one, and a soft crystal's coefficients, or those whose electrons' and atoms' parts largely cancel, can be much further off."}, "notes": ["The coefficients are the independent ones of one domain, in Voigt's notation, with x along a and y in the plane of a and b. e is for a held strain, and d for a free crystal. Both change sign in the inverted crystal.", "The remaining notes are on the crystal's structure and ground state.", "The gap in r²SCAN is typically 20 to 30% too narrow, by our tests."], "caution": "The crystal's structure or ground state is in some doubt; see the notes after the results.", "values": {"largest_longitudinal_e_C_per_m2": 0.9, "largest_longitudinal_d_pC_per_N": 2.5, "largest_shear_d_pC_per_N": 3.4, "size_of_hydrostatic_d_pC_per_N": 0.2, "largest_longitudinal_g_mV_m_per_N": 32.0, "largest_thickness_coupling_k2_percent": 2.4, "largest_shear_thickness_coupling_k2_percent": 2.6, "largest_clamped_film_e31f_C_per_m2": 0.58, "largest_harvesting_figure_GPa": 4.8, "e_C_per_m2": {"e15": 0.3, "e22": -0.09, "e31": 0.4, "e33": -0.9}, "d_pC_per_N": {"d15": 2.5, "d22": -0.2, "d31": 1.1, "d33": -2.5}, "elastic_constants_GPa": {"C11": 406, "C12": 144, "C13": 88.3, "C33": 444, "C44": 117, "C14": 11.9}}, "structure": {"cell": {"a": 3.096, "c": 37.681}, "sites": [["Al", "3a", 0, 0, 0], ["Al", "3a", 0, 0, 0.1332], ["Al", "3a", 0, 0, 0.2664], ["Al", "3a", 0, 0, 0.5329], ["Al", "3a", 0, 0, 0.733], ["N", "3a", 0, 0, 0.0828], ["N", "3a", 0, 0, 0.216], ["N", "3a", 0, 0, 0.4828], ["N", "3a", 0, 0, 0.6829], ["N", "3a", 0, 0, 0.9496]], "relaxed_in": "r²SCAN", "starting_structure": "a calculated one from the Open Quantum Materials Database"}, "ground_state": {"method": "r²SCAN", "program": "dft", "energy_above_hull_meV_per_atom": 16, "magnetic_order": "none"}, "notes_on_the_results": {"notes": ["The longitudinal e is largest in size along c, at −0.90 C/m². Of that, +0.60 comes from the electrons with the atoms held, and −1.50 from the atoms' shifts, to which the vibration at 650 cm⁻¹ (65% N and 35% Al, by kinetic energy) gives −1.46.", "A plate's most nearly longitudinal thickness vibration has a coupling k² of up to 2.4%, with the plate's normal along c. Along it, the static permittivity with the cell held is 8.4, and the stiffness against stretching is 444 GPa. A shear thickness vibration's k² is up to 2.6%, with the normal along (x, y, z) = (0.00, −0.57, 0.82). Its motion is along (x, y, z) = (0.00, 0.87, 0.49), with an e of 0.56 C/m² in size and a stiffness at zero field of 164 GPa. The static permittivity along that normal is 8.2.", "In a film that its substrate holds in the plane, the transverse coefficient e₃₁,f, which is the charge on its faces for a stretch in the plane, is up to 0.58 C/m² in size, with the film's normal along (x, y, z) = (0.00, 0.88, 0.48). With that normal, e₃₁,f is −0.58 C/m² for a stretch along (x, y, z) = (0.00, −0.48, 0.88), against +0.18 for one across that. Of the −0.58, +0.56 comes from the electrons with the atoms held, and −1.14 from the atoms' shifts, to which the vibration at 669 cm⁻¹ (66% N and 34% Al, by kinetic energy) gives −0.68. The harvesting figure e₃₁,f²/ε is up to 4.8 GPa, with the normal along (x, y, z) = (0.00, 0.88, 0.47), where the film's relative permittivity is 8.0.", "In size, the largest longitudinal d is 2.5 pC/N, along c. The largest voltage coefficient g of a plate with electrodes on its faces, which is d over the free crystal's permittivity, both along its normal, is 32.0 mV m/N, along c. The largest shear coefficient of any cut is 3.4 pC/N in size, with the field along (x, y, z) = (0.00, −0.52, 0.85), and the shear in a plane that contains the field. The hydrostatic coefficient, which is the polarisation that an equal pressure on all sides gives, is 0.2 pC/N in size. For a field along the polar axis, in whichever sense gives the larger result, the least of the three principal strain coefficients is −1.1 pC/N.", "The remaining notes are on the crystal's structure and ground state.", "The crystal lies 16 meV per atom above another structure of this formula, a measured one (COD 9008860) in space group P6_3mc."]}, "run_times": {"this_property": ["r²SCAN DFPT Γ-point phonons, permittivity and Born charges with their ground state (10 atoms, 121 k-points, further k-points of its own for the field's response): 12 s on 16 vCPUs (AMD EPYC).", "r²SCAN single point with Berry-phase polarisation, 5 runs (10 atoms, 8×8×8 k-mesh): 11 to 20 s each on 4 vCPUs (AMD EPYC), summing to 88 s.", "Together these used 9.1 vCPU-minutes."]}}